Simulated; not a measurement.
{"formula": "CaCr3(P2O7)2", "space_group": "P2_1/c", "property": "Bader charges", "method": {"name": "r²SCAN+U (U = 1 eV on Cr), with Bader's analysis of the density", "program": "our DFT code", "known_error": "In our tests on over 100 crystals, our DFT code's and VASP's mean charges of an element differed by 0.01 e in the median, and by about 0.3 e at most, in perchlorates, where our DFT code's match a calculation with all the electrons."}, "notes": ["Sites are numbered by element in the order of the structure's list, and are given only where an element's atoms differ by 0.05 e or more.", "A Bader charge is not an oxidation state: in a salt it's usually smaller, and in an alloy it also counts how the atoms share the space.", "Our own script averages the atoms' charges, and gives any maximum of the density on a bond between two like atoms of a non-metal or metalloid to those atoms.", "The remaining notes are on the crystal's structure and ground state.", "In our tests on oxides, the gap in r²SCAN with a U missed measured ones by 0.5 eV on average, and was about as often too wide as too narrow.", "r²SCAN+U can choose the wrong magnetic order, or give one to a crystal that really has none."], "values": {"mean_charges_e": {"Ca": 1.71, "Cr": 1.56, "P": 3.88, "O": -1.56}, "charges_of_unlike_sites_e": {"O1": -1.54, "O2": -1.55, "O3": -1.63, "O4": -1.59, "O5": -1.54, "O6": -1.55, "O7": -1.54}, "mean_basin_volumes_Å3": {"Ca": 13.2, "Cr": 10.2, "P": 2.8, "O": 14.5}}, "structure": {"cell": {"a": 7.407, "b": 7.716, "c": 9.605, "beta": 109.6}, "sites": [["Ca", "2a", 0, 0, 0], ["Cr", "2b", 0.5, 0, 0], ["Cr", "4e", 0.3167, 0.1349, 0.483], ["P", "4e", 0.0885, 0.0545, 0.697], ["P", "4e", 0.3829, 0.7116, 0.1945], ["O", "4e", 0.12, 0.5146, 0.8315], ["O", "4e", 0.1307, 0.1913, 0.5975], ["O", "4e", 0.1766, 0.6263, 0.1639], ["O", "4e", 0.1875, 0.0932, 0.8608], ["O", "4e", 0.3363, 0.6143, 0.616], ["O", "4e", 0.494, 0.5957, 0.1256], ["O", "4e", 0.4727, 0.7169, 0.3638]], "relaxed_in": "r²SCAN+U (U = 1 eV on Cr)", "starting_structure": "a calculated one from the Materials Project"}, "ground_state": {"method": "r²SCAN+U", "program": "our DFT code", "energy_above_hull_meV_per_atom": 59, "magnetic_order": "antiferromagnetic"}, "run_times": {"this_property": ["Our DFT code, r²SCAN+U single point with Bader charges (88 atoms, 40 k-points, spin-polarised): 9.3 min on 16 vCPUs (AMD EPYC)."]}}